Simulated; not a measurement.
{"formula": "SrCuPuSe3", "space_group": "Cmcm", "property": "band gap", "method": {"name": "HSE06, without phonons or spin–orbit coupling", "program": "dft", "known_error": "We have no test on such magnets, and in our tests on four magnetic dioxides of actinides HSE06 missed the measured gap by 0.3 eV on average."}, "notes": ["The least direct gap is taken within one spin.", "Spin–orbit coupling, which is left out, splits a partly filled f shell, and may change this gap markedly.", "Coordinates of k are in the reciprocal axes of the conventional cell.", "The remaining notes are on the crystal's structure and ground state.", "A partly filled 5f shell has several states in r²SCAN, and a calculation can end in one that is up to 0.1 eV per atom above the lowest, with another gap and another ranking of the magnetic orders.", "r²SCAN puts the filled 5f levels of plutonium too high and the empty ones too low, so the real gap may be much wider than r²SCAN's.", "r²SCAN+rVV10 can choose the wrong magnetic order, or give one to a crystal that really has none."], "caution": "The crystal's structure or ground state is in some doubt; see the notes after the results.", "structure": {"cell": {"a": 4.112, "b": 13.477, "c": 10.784}, "sites": [["Sr", "4c", 0, 0.2497, 0.25], ["Cu", "4c", 0, 0.5298, 0.25], ["Pu", "4a", 0, 0, 0], ["Se", "4c", 0, 0.922, 0.25], ["Se", "8f", 0, 0.3587, 0.572]], "relaxed_in": "r²SCAN+rVV10", "starting_structure": "a calculated one from the Open Quantum Materials Database"}, "values": {"band_gap_eV": 1.15, "gap_type": "indirect", "valence_top_at": "Γ", "conduction_bottom_at": "zone-boundary point k = (0, 1, 0)", "least_direct_gap_eV": 1.39, "least_direct_gap_at": "zone-boundary point k = (0, 1, 0)", "band_gap_with_spin_orbit_eV": null}, "ground_state": {"method": "r²SCAN+rVV10", "program": "dft", "energy_above_hull_meV_per_atom": 0, "band_gap_eV": 0.38, "band_gap_with_spin_orbit_eV": 0.43, "magnetic_order": "ferromagnetic", "kind_of_order_is_decided_in_this_method": false}, "notes_on_the_results": {"notes": ["Both edges belong to the majority spin.", "HSE06 with spin–orbit coupling isn't set up here for magnets. The change that the coupling makes in r²SCAN+rVV10 would leave a gap of 1.20 eV, but what it does to this partly filled shell there needn't hold in HSE06.", "The remaining notes are on the crystal's structure and ground state.", "The ground state's moments on plutonium are the spins alone, without the orbital moments that spin–orbit coupling brings. The real moments on plutonium, and their order, may be quite different, or they may vanish.", "The magnetic order is undecided, since the lowest states are too close to rank with confidence.", "The gap depends on the order: in r²SCAN+rVV10 and on the same k-points, another state, with opposed spins and no net moment, has a gap that is 0.05 eV wider.", "A run with spin–orbit coupling can settle in several states, so it was started both afresh and from the saved density of a run without the coupling. The start from the density gives the values with the coupling, since it ended 30 meV per Pu atom below the fresh start, which had a gap of 0.33 eV. These starts can't rule out a still lower state. Each run that read the density was on the DFT code, and its time includes a repeat of the run that saved it."]}, "run_times": {"this_property": ["HSE06 single point with band energies, 2 runs (12 atoms, 24 k-points, bands at 6 k-points, spin-polarised): 7.1 to 8.4 min each on 16 vCPUs (Intel Xeon).", "PBEsol+U single point, 2 runs (12 atoms, 12 k-points, spin-polarised): 26 s to 3.3 min each on 4 vCPUs (Intel Xeon).", "PBEsol+U search for the lowest filling of the orbitals (12 atoms, 12 k-points, spin-polarised, light settings): 5.1 min on 4 vCPUs (Intel Xeon).", "Together these used 4.7 vCPU-hours."]}}